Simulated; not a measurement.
{"formula": "La2Co2Al2C", "space_group": "C2/m", "property": "magnetic moments under pressure", "method": {"name": "r²SCAN, from cells of slightly less and more volume with the shape and atoms relaxed, at 0 K", "program": "our DFT code", "known_error": "In our tests of r²SCAN on three strongly magnetic metals, the net moment's fall with pressure was within 12% of the measured one in two of them, but three times too small in YFe₂, and in 29 crystals whose d ln m/d ln V was 1 or more, another meta-GGA found no magnetic order in half, and typically differed by a factor of two in the rest."}, "notes": ["The remaining notes are on the crystal's structure and ground state.", "r²SCAN puts the magnetic metals Cr, Fe and Co too low in energy beside many of their compounds, so one that has been made can seem unstable, most of all where that element is among its competing phases.", "r²SCAN can give a metal moments that are too large, or that the real one lacks, and can choose the wrong order."], "caution": "The crystal's structure or ground state is in some doubt; see the notes after the results.", "structure": {"cell": {"a": 11.394, "b": 4.186, "c": 7.342, "beta": 130.44}, "sites": [["La", "4i", 0.4456, 0, 0.7071], ["Co", "4i", 0.1854, 0, 0.0881], ["Al", "4i", 0.1797, 0, 0.7554], ["C", "2a", 0, 0, 0]], "relaxed_in": "r²SCAN", "starting_structure": "a calculated one from the Alexandria database"}, "values": {"log_moment_slope_with_log_volume": 3.26, "hydrostatic_bulk_modulus_GPa": 63.6}, "ground_state": {"method": "r²SCAN", "program": "our DFT code", "energy_above_hull_meV_per_atom": 55, "magnetic_order": "antiferromagnetic"}, "repeats": [{"of": "a calculation under pressure", "report": ["This is VASP's calculation of the response to pressure, in r²SCAN, after the crystal was relaxed again.", "Under pressure: with 2% less and more volume (steps of 0.02 in ln V), and the shape and atoms relaxed, in the same magnetic order, the pressure changes by +1.38 and −1.31 GPa, which is a bulk modulus of 67.2 GPa.", "The integral of the spin density's size, which is 0.31 μB per atom, changes by −6.54% when squeezed and by +5.88% when stretched, so d ln m/d ln V is 3.10.", "To allow for noise, this repeat takes a kink 1.5 times as large as a first run would. It may leave a strained cell's shape less fully relaxed."], "run_times": {"this_calculation": ["The learned potential PET-OMat, finite-difference Hessian to precondition DFT's relaxation, 4 runs (14 atoms): 9 to 17 s each on 4 vCPUs, summing to 46 s."]}}], "notes_on_the_results": {"notes": ["With 2% less and more volume (steps of 0.02 in ln V), and the shape and atoms relaxed, in the same magnetic order, the pressure changes by +1.31 and −1.23 GPa, which is a bulk modulus of 63.6 GPa. Each 1% of volume changes a by 0.37%, b by 0.14% and c by 0.21%, and the angles too.", "The integral of the spin density's size, which is 0.31 μB per atom, changes by −6.88% when squeezed and by +6.16% when stretched, so d ln m/d ln V is 3.26.", "The remaining notes are on the crystal's structure and ground state.", "In its magnetic order, a distortion strains the crystal by up to 0.8% and shifts atoms by up to 0.03 Å, which is averaged out in the structure that is given."]}, "run_times": {"this_property": ["Our DFT code, r²SCAN relaxation in a fixed cell, 11 runs (14 atoms, 320 k-points, spin-polarised): from 49 s (2 steps) to 6.3 min (5 steps) on 16 vCPUs, summing to 25 min."]}}